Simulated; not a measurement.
{"formula": "Rh3InAl2", "space_group": "P4/mmm", "property": "relaxed structure and formation energy", "method": {"name": "r²SCAN", "program": "dft", "known_error": "On alloys and other crystals with few anions or none in our tests, it missed measured formation enthalpies by 0.05 eV per atom and volumes by 1.5% on average. Its competing phases and elements may have used any of our builds. Put on one zero, their energies agreed within 0.13 meV per atom in nine of ten, but about one magnetic run in fifty ended in another state."}, "notes": ["A learned potential took the relaxation's first steps, and DFT finished it. No distortion of lower symmetry was looked for, except any that an order of spins or orbitals brings, so the crystal may be unstable against one.", "The hull is built from a list of measured and predicted phases of these elements, in the same method. Most of those were relaxed by a learned potential and then loosely by DFT, which in a few left the potential's cell as it was.", "In our tests the cohesive energies of 22 transition metals missed by 0.4 eV per atom on average, and a compound carries its elements' errors in proportion.", "The states at the Fermi level are averaged over about 0.1 eV.", "A label such as Rh1 counts that element's sites, in the structure's order.", "The formation energy is relative to fcc Rh, tetragonal In and fcc Al.", "Our list of phases has no other structure of this formula, so none was compared."], "structure": {"cell": {"a": 2.979, "c": 9.674}, "sites": [["Rh", "1a", 0, 0, 0], ["Rh", "2g", 0, 0, 0.3061], ["In", "1d", 0.5, 0.5, 0.5], ["Al", "2h", 0.5, 0.5, 0.1567]], "relaxed_in": "r²SCAN", "before_relaxation": {"source": "a calculated one from the Alexandria database", "space_group": "P4/mmm", "cell": {"a": 2.997, "c": 9.813}, "sites": [["Rh", "1a", 0, 0, 0], ["Rh", "2g", 0, 0, 0.3059], ["In", "1d", 0.5, 0.5, 0.5], ["Al", "2h", 0.5, 0.5, 0.1568]]}}, "values": {"formation_energy_eV_per_atom": -0.937, "energy_above_hull_meV_per_atom": 12, "cohesive_energy_eV_per_atom": 5.25, "band_gap_eV": 0.0, "states_at_fermi_level_per_eV_per_atom": 0.28, "unenhanced_sommerfeld_coefficient_mJ_per_K2_per_mol_of_atoms": 0.67, "density_g_per_cm3": 9.23, "volume_Å3_per_atom": 14.31, "magnetic_order": "none", "dimensions_of_bonding": 3, "is_polar": false, "nearest_neighbours_Å": {"Rh–Al": 2.55, "Rh–In": 2.82}, "neighbours": {"Rh1": "8 Al at 2.60 Å and 6 Rh (2 at 2.96 and 4 at 2.98 Å)", "Rh2": "4 Al at 2.55 Å, 4 In at 2.82 Å and 5 Rh (1 at 2.96 and 4 at 2.98 Å)", "In": "8 Rh at 2.82 Å and 4 In at 2.98 Å", "Al": "8 Rh (4 at 2.55 and 4 at 2.60 Å) and 5 Al (4 at 2.98 and 1 at 3.03 Å)"}, "shortest_distances_of_other_pairs_Å": {"In–Al": 3.32}, "lowest_mixture_of_other_formulas": [{"formula": "RhAl", "space_group": "Pm-3m", "share_of_atoms": 0.667, "formation_energy_eV_per_atom": -1.167, "structure_is_from": "the Materials Project"}, {"formula": "RhIn", "space_group": "Pm-3m", "share_of_atoms": 0.333, "formation_energy_eV_per_atom": -0.515, "structure_is_from": "the Materials Project"}], "energy_above_that_mixture_meV_per_atom": 12}, "notes_on_the_results": {"notes": ["The relaxed crystal is itself among the listed phases, one from Alexandria.", "No lower state came from starting with parallel spins."]}, "run_times": {"relaxation_and_ground_state": ["The learned potential PET-MAD, first guess at the structure, which DFT may not use (6 atoms): 14 s on 4 vCPUs (AMD EPYC).", "r²SCAN single point, 5 runs (6 atoms): from 6 s (392 k-points, light settings) to 10 s (392 k-points, spin-polarised, light settings) on 4 vCPUs (AMD EPYC), summing to 44 s.", "r²SCAN relaxation (6 atoms, 432 k-points, 6 steps): 15 s on 4 vCPUs (AMD EPYC).", "r²SCAN single point with band energies (6 atoms, 484 k-points, bands at 247 k-points): 12 s on 4 vCPUs (AMD EPYC).", "Together these used 5.7 vCPU-minutes."]}}